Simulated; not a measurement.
{"material": "amorphous ZrO₂", "defect": "Rh in place of Zr", "method": "These results are calculated by density functional theory, in the hybrid HSE06 unless a key names another functional. The film is modelled by 6 periodic cells, with no surface, which were chosen from 12 for a low energy and a wide gap. First the learned potential PET-MAD-S 1.6 quenched them from the melt at about 70 K/ps, with springs to keep hot anions from pairing. r²SCAN then aged each by keeping whichever of over 100 local disturbances lowered it, and r²SCAN+rVV10 relaxed it to zero stress. Plain r²SCAN then relaxed its atoms once more. Each site is a random Zr atom of a cell. The film only relaxes about the defect, and isn't melted or annealed with it, so an impurity that was there during growth may be bonded otherwise. Our plane-wave PAW DFT code relaxed each charge at fixed volume and spin, first in r²SCAN (500 eV) from distorted starts and from the neighbouring charges' structures, and then in HSE06 (450 eV) from the best of those, at Γ. Spin–orbit coupling and zero-point motion are left out. Charged cells have Kumagai and Oba's correction, and vertical levels that of Gake et al., both in our own code, with the film's dielectric constants from perturbation theory in r²SCAN, at Γ in one to three of its cells.", "known_error": "In our tests, mostly on vacancies, H and main-group guests in oxides and nitrides, a site's thermodynamic level in HSE06 moved by 0.05 eV in VASP at the same structures (root mean square), by 0.2 in a cell four times as large, and by 0.2 with 60% more starts, which moved a mean of six sites by 0.1. Most hardly moved, and a few by 1 eV or more. Those starts moved HSE06's vertical levels by 0.4 eV, and formation energies in both HSE06 and r²SCAN by 0.2, apart from two sites in Si₃N₄. Where we compared them, HSE06's gaps of such cells lay from about 1.5 eV under measured ones (SiO₂ and AlN) to about 1 over (Nb₂O₅), so whether a level near an edge is in a real film's gap isn't settled.", "check_against_measurements": "In HSE06, eleven vertical levels in amorphous oxides were 0.9 eV from measured absorption, photoemission and detrapping energies (root mean square), which misses our bar of 0.6, though an absorption also has the attraction that these leave out. The error in a change was 1.2 eV, against 2.1 for predicting none. HSE06's thermodynamic levels in two silicate glasses failed against redox potentials in melts: under 80% of pairs were in order, and changes were worse than predicting none. A melt compensates each charge and these cells don't, and the errors follow the defect's charge, by about 1 eV for each unit.", "definitions": "A level is the Fermi level at which two relaxed charges are equal in energy, whatever barrier lies between them. A vertical level keeps the atoms of its first charge, and has no attraction between electron and hole. Each method's edges are its own highest filled and lowest empty levels of the same cell with nothing added. They can be tail states, and they and the film's own traps can lie on the miscoordinated atoms that a fast quench leaves. U is the level at which a charge gains an electron less that at which it loses one. It is given only at sites where every carrier is on or beside the defect, and the spin on the Rh changes in both steps with no bond between anions made or broken, so its mean needn't be the difference of the mean levels. A carrier counts as spread if under about half of it lies in a sphere of 15 atoms' volume. So small a cell can't hold a shallow, hydrogen-like state. A state with no unpaired electron is spin-restricted. Each method has its own state of each charge, which is the lowest that it found, except that one with a spread carrier has to be 0.7 eV lower to count, and one with a carrier trapped elsewhere 0.5 eV. Charges that weren't tried can be lower, as the film itself can trap further carriers. A bond is any contact within 0.45 Å of the covalent radii's sum that no third atom bridges at over 80°. Formation energies have the Fermi level at the method's own valence edge, and exchange atoms with fcc Rh and ω-Zr. They leave out what the glass itself gained, where undoing the defect shows a gain. If the Rh held all the change, its formal valence would be the charge plus 4.", "charges_tried": ["+1", "0", "−1", "−2", "−3"], "sites": 6, "levels": [{"charges": "+1/0", "above_valence_edge_in_hse06_ev": {"mean": 1.36, "standard_deviation": 0.39, "sites": 6}, "below_conduction_edge_in_hse06_ev": {"mean": 3.85, "standard_deviation": 0.35, "sites": 6}, "above_valence_edge_by_site_in_hse06_ev": [2.02, 1.15, 1.03, 1.05, 1.29, 1.64], "above_valence_edge_in_r2scan_ev": {"mean": 0.78, "standard_deviation": 0.19, "sites": 6}}, {"charges": "0/−1", "above_valence_edge_in_hse06_ev": {"mean": 1.95, "standard_deviation": 0.23, "sites": 6}, "below_conduction_edge_in_hse06_ev": {"mean": 3.26, "standard_deviation": 0.26, "sites": 6}, "above_valence_edge_by_site_in_hse06_ev": [1.6, 1.99, 1.84, 1.97, 1.99, 2.29], "above_valence_edge_in_r2scan_ev": {"mean": 1.42, "standard_deviation": 0.22, "sites": 6}}, {"charges": "−1/−2", "above_valence_edge_in_hse06_ev": {"mean": 3.4, "standard_deviation": 0.29, "sites": 6}, "below_conduction_edge_in_hse06_ev": {"mean": 1.81, "standard_deviation": 0.31, "sites": 6}, "above_valence_edge_by_site_in_hse06_ev": [3.56, 3.59, 3.63, 3.4, 3.38, 2.85], "above_valence_edge_in_r2scan_ev": {"mean": 2.77, "standard_deviation": 0.19, "sites": 6}}, {"charges": "−2/−3", "above_valence_edge_in_hse06_ev": {"mean": 4.08, "standard_deviation": 0.33, "sites": 6}, "below_conduction_edge_in_hse06_ev": {"mean": 1.13, "standard_deviation": 0.29, "sites": 6}, "above_valence_edge_by_site_in_hse06_ev": [3.64, 4.51, 3.9, 3.86, 4.19, 4.36], "above_valence_edge_in_r2scan_ev": {"mean": 3.18, "standard_deviation": 0.33, "sites": 6}}, {"charges": "+1/−1", "above_valence_edge_in_hse06_ev": {"mean": 1.65, "standard_deviation": 0.2, "sites": 6}, "below_conduction_edge_in_hse06_ev": {"mean": 3.55, "standard_deviation": 0.19, "sites": 6}, "above_valence_edge_by_site_in_hse06_ev": [1.81, 1.57, 1.43, 1.51, 1.64, 1.97], "above_valence_edge_in_r2scan_ev": {"mean": 1.1, "standard_deviation": 0.18, "sites": 6}}], "vertical_levels": [{"from_charge": "+1", "to_charge": "0", "above_valence_edge_in_hse06_ev": {"mean": 2.63, "standard_deviation": 1.17, "sites": 6}, "below_conduction_edge_in_hse06_ev": {"mean": 2.58, "standard_deviation": 1.13, "sites": 6}, "above_valence_edge_by_site_in_hse06_ev": [4.9, 1.95, 1.82, 1.86, 2.56, 2.7]}, {"from_charge": "0", "to_charge": "+1", "above_valence_edge_in_hse06_ev": {"mean": 0.34, "standard_deviation": 0.12, "sites": 5}, "below_conduction_edge_in_hse06_ev": {"mean": 4.85, "standard_deviation": 0.13, "sites": 5}, "above_valence_edge_by_site_in_hse06_ev": [null, 0.36, 0.27, 0.22, 0.3, 0.54], "notes_on_hse06": ["At 1 of the 6 sites there is no value, as a carrier lay away from the defect, the orbital nearest the gap wasn't the defect's, the changed state wasn't found on it, or a calculation failed. The mean leaves such sites out."]}, {"from_charge": "0", "to_charge": "−1", "above_valence_edge_in_hse06_ev": {"mean": 2.87, "standard_deviation": 0.27, "sites": 6}, "below_conduction_edge_in_hse06_ev": {"mean": 2.33, "standard_deviation": 0.32, "sites": 6}, "above_valence_edge_by_site_in_hse06_ev": [2.44, 2.9, 2.75, 2.96, 2.93, 3.27]}, {"from_charge": "−1", "to_charge": "0", "above_valence_edge_in_hse06_ev": {"mean": 1.04, "standard_deviation": 0.19, "sites": 6}, "below_conduction_edge_in_hse06_ev": {"mean": 4.16, "standard_deviation": 0.22, "sites": 6}, "above_valence_edge_by_site_in_hse06_ev": [0.79, 1.08, 0.96, 1.02, 1.06, 1.36]}, {"from_charge": "−1", "to_charge": "−2", "above_valence_edge_in_hse06_ev": {"mean": 5.04, "standard_deviation": 0.16, "sites": 6}, "below_conduction_edge_in_hse06_ev": {"mean": 0.16, "standard_deviation": 0.18, "sites": 6}, "above_valence_edge_by_site_in_hse06_ev": [5.03, 5.12, 5.2, 4.91, 4.81, 5.19], "notes_on_hse06": ["At 1 of the 6 sites it lies within the conduction band."]}, {"from_charge": "−2", "to_charge": "−1", "above_valence_edge_in_hse06_ev": {"mean": 1.88, "standard_deviation": 0.22, "sites": 6}, "below_conduction_edge_in_hse06_ev": {"mean": 3.33, "standard_deviation": 0.18, "sites": 6}, "above_valence_edge_by_site_in_hse06_ev": [1.99, 2.19, 1.54, 1.83, 1.95, 1.76]}, {"from_charge": "−2", "to_charge": "−3", "above_valence_edge_in_hse06_ev": {"mean": 5.31, "standard_deviation": 0.12, "sites": 4}, "below_conduction_edge_in_hse06_ev": {"mean": -0.15, "standard_deviation": 0.1, "sites": 4}, "above_valence_edge_by_site_in_hse06_ev": [5.49, null, 5.28, 5.22, null, 5.25], "notes_on_hse06": ["At 4 of the 6 sites it lies within the conduction band.", "At 2 of the 6 sites there is no value, as a carrier lay away from the defect, the orbital nearest the gap wasn't the defect's, the changed state wasn't found on it, or a calculation failed. The mean leaves such sites out."]}, {"from_charge": "−3", "to_charge": "−2", "above_valence_edge_in_hse06_ev": {"mean": 2.71, "standard_deviation": 0.38, "sites": 6}, "below_conduction_edge_in_hse06_ev": {"mean": 2.5, "standard_deviation": 0.35, "sites": 6}, "above_valence_edge_by_site_in_hse06_ev": [2.25, 3.17, 2.52, 2.47, 2.65, 3.17]}], "u_by_charge_in_hse06_ev": {"0": {"mean": 0.78, "standard_deviation": 0.11, "sites": 5}, "−1": {"mean": 1.46, "standard_deviation": 0.49, "sites": 6}, "−2": {"mean": 0.67, "standard_deviation": 0.52, "sites": 6}}, "states_in_hse06": [{"charge": "+1", "sites_by_where_its_carriers_lie": {"on or beside the defect": 6}, "sites_where_it_is_the_lowest_of_the_charges_tried_somewhere_in_the_gap": 6, "sites_by_unpaired_electrons": {"2": 5, "0": 1}, "sites_by_element_with_most_spin": {"Rh": 5}, "sites_with_a_new_bond_between_anions": {"O–O": 1}, "spin_on_the_added_Rh_where_the_state_has_unpaired_electrons": {"mean": 1.04, "standard_deviation": 0.09, "sites": 5}, "bonds_of_the_added_Rh": {"O": {"mean_number": 6.0, "mean_length_angstrom": 1.99}}, "formation_energy_in_r2scan_ev": {"mean": 8.62, "standard_deviation": 0.42, "sites": 6}}, {"charge": "0", "sites_by_where_its_carriers_lie": {"on or beside the defect": 6}, "sites_where_it_is_the_lowest_of_the_charges_tried_somewhere_in_the_gap": 5, "sites_by_unpaired_electrons": {"1": 6}, "sites_by_element_with_most_spin": {"Rh": 6}, "spin_on_the_added_Rh_where_the_state_has_unpaired_electrons": {"mean": 0.65, "standard_deviation": 0.03, "sites": 6}, "bonds_of_the_added_Rh": {"O": {"mean_number": 5.8, "mean_length_angstrom": 2.0}}, "formation_energy_in_r2scan_ev": {"mean": 9.39, "standard_deviation": 0.37, "sites": 6}}, {"charge": "−1", "sites_by_where_its_carriers_lie": {"on or beside the defect": 6}, "sites_where_it_is_the_lowest_of_the_charges_tried_somewhere_in_the_gap": 6, "sites_by_unpaired_electrons": {"0": 6}, "bonds_of_the_added_Rh": {"O": {"mean_number": 5.8, "mean_length_angstrom": 2.05}}, "formation_energy_in_r2scan_ev": {"mean": 10.82, "standard_deviation": 0.34, "sites": 6}}, {"charge": "−2", "sites_by_where_its_carriers_lie": {"on or beside the defect": 6}, "sites_where_it_is_the_lowest_of_the_charges_tried_somewhere_in_the_gap": 6, "sites_by_unpaired_electrons": {"1": 6}, "sites_by_element_with_most_spin": {"Rh": 6}, "spin_on_the_added_Rh_where_the_state_has_unpaired_electrons": {"mean": 0.82, "standard_deviation": 0.02, "sites": 6}, "bonds_of_the_added_Rh": {"O": {"mean_number": 5.3, "mean_length_angstrom": 2.15}}, "formation_energy_in_r2scan_ev": {"mean": 13.59, "standard_deviation": 0.36, "sites": 6}}, {"charge": "−3", "sites_by_where_its_carriers_lie": {"on or beside the defect": 6}, "sites_where_it_is_the_lowest_of_the_charges_tried_somewhere_in_the_gap": 6, "sites_by_unpaired_electrons": {"0": 4, "2": 2}, "sites_by_element_with_most_spin": {"Rh": 2}, "spin_on_the_added_Rh_where_the_state_has_unpaired_electrons": {"mean": 1.65, "standard_deviation": 0.02, "sites": 2}, "bonds_of_the_added_Rh": {"O": {"mean_number": 4.5, "mean_length_angstrom": 2.16}}, "formation_energy_in_r2scan_ev": {"mean": 16.77, "standard_deviation": 0.45, "sites": 6}}], "film": {"cells": 6, "atoms_in_a_cell": {"O": 72, "Zr": 36}, "atoms_of_all_its_cells_by_number_of_bonds_in_r2scan": {"O": {"2": 12, "3": 262, "4": 156, "5": 2}, "Zr": {"5": 6, "6": 79, "7": 109, "8": 21, "9": 1}}, "density_in_r2scan_rvv10_g_per_cm3": 5.51, "static_dielectric_constant_in_r2scan": 21.55, "electronic_dielectric_constant_in_r2scan": 4.72, "gap_in_hse06_ev": 5.21, "gap_in_r2scan_ev": 4.05, "cells_found_to_trap_one_hole_stably_with_nothing_added_in_hse06": "6 of 6", "level_of_that_hole_above_valence_edge_in_hse06_ev": {"mean": 0.97, "standard_deviation": 0.06, "sites": 6}, "cells_found_to_trap_one_electron_stably_with_nothing_added_in_hse06": "6 of 6", "level_of_that_electron_above_valence_edge_in_hse06_ev": {"mean": 4.61, "standard_deviation": 0.12, "sites": 6}}, "run_times": ["a batch of r²SCAN relaxations in our DFT code, 158 runs (108 atoms): 10 to 839 s each on 16 vCPUs (AMD EPYC, Intel Xeon).", "a batch of HSE06 relaxations in our DFT code, 45 runs (108 atoms): 41 to 2,020 s each on 16 vCPUs (AMD EPYC).", "a batch of HSE06 single points in our DFT code, 6 runs (108 atoms): 553 to 748 s each on 16 vCPUs (AMD EPYC)."]}